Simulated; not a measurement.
{"formula": "V2GeC", "space_group": "P6_3/mmc", "property": "Raman spectrum", "method": {"name": "harmonic modes at Γ, from force constants by perturbation theory in r²SCAN", "program": "The DFT code, with our own scripts for the modes and their symmetries", "known_error": "In our tests on 8 metals, half of 23 measured Raman lines were met within 2.1%, but three were 13 to 15% off."}, "notes": ["The lines' areas aren't calculated.", "The k-points can move a metal's low modes far: in our tests a denser mesh raised one by half in one metal, and made a large imaginary one real in another."], "caution": "Some of these results are doubtful; see the notes after them.", "values": {"lines_allowed_by_symmetry": 4, "strongest_line_cm-1": null, "strongest_line_percent_of_area": null, "strongest_line_efficiency_1e-9_per_cm_per_sr": null, "total_efficiency_1e-9_per_cm_per_sr": null, "lines": [{"frequency_cm-1": 120, "symmetry": "E2g", "kinetic_energy_and_motion": "Ge 96%"}, {"frequency_cm-1": 256, "symmetry": "E1g", "kinetic_energy_and_motion": "V 100%"}, {"frequency_cm-1": 258, "symmetry": "E2g", "kinetic_energy_and_motion": "V 96%"}, {"frequency_cm-1": 309, "symmetry": "A1g", "kinetic_energy_and_motion": "V 100%"}], "optical_modes_by_where_symmetry_allows_them": {"Raman": "A1g + E1g + 2E2g", "infrared": "2A2u + 2E1u", "neither Raman nor infrared": "2B1g + 2B2u + 2E2u"}}, "structure": {"cell": {"a": 3.001, "c": 12.031}, "sites": [["V", "4f", "1/3", "2/3", 0.5888], ["Ge", "2c", "1/3", "2/3", 0.25], ["C", "2a", 0, 0, 0]], "relaxed_in": "r²SCAN", "starting_structure": "a calculated one from the Materials Project"}, "ground_state": {"method": "r²SCAN", "program": "dft", "energy_above_hull_meV_per_atom": 0, "magnetic_order": "none"}, "notes_on_the_results": {"notes": ["In r²SCAN the crystal has no gap, so any laser would be in resonance.", "A separate calculation of its harmonic spectrum, by frozen waves, found no imaginary mode at its own wavevectors."]}, "run_times": {"this_property": ["r²SCAN DFPT Γ-point phonons with their ground state (8 atoms, 1,024 k-points): 2.5 min on 16 vCPUs (AMD EPYC)."]}}